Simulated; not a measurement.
{"formula": "CoGa3", "space_group": "P4_2/mnm", "property": "relaxed structure and ground state", "method": {"name": "BEEF-vdW", "program": "VASP 6.6.1", "in_general": "The crystal is relaxed with density functional theory in VASP, a plane-wave PAW code, using BEEF-vdW, a nonlocal van der Waals functional that was trained on molecules, solids and surfaces, with spin. DFT starts from a learned potential's guess (PET-MAD or PET-OMat) where that lies near the starting structure, and from the starting structure too where the guess goes far. A few collinear magnetic orders are tried wherever a moment survives, and the relaxation keeps the starting symmetry unless such an order lowers it. All this is at 0 K, for perfectly ordered crystals, without zero-point energy, spin–orbit coupling or a Hubbard U. VASP gives the energies, forces and stresses, and our own optimiser moves the atoms and the cell, with the stress corrected for the finite cutoff."}, "structure": {"cell": {"a": 6.31, "c": 6.532}, "sites": [["Co", "4f", 0.156, 0.156, 0], ["Ga", "4c", 0, 0.5, 0], ["Ga", "8j", 0.3479, 0.3479, 0.2575]], "relaxed_in": "BEEF-vdW", "starting_structure": "a measured one from the Crystallography Open Database", "before_relaxation": {"space_group": "P4_2/mnm", "cell": {"a": 6.23, "c": 6.431}, "sites": [["Co", "4f", 0.1538, 0.1538, 0], ["Ga", "4c", 0, 0.5, 0], ["Ga", "8j", 0.348, 0.348, 0.2546]]}}, "values": {"volume_Å3_per_atom": 16.26, "density_g_per_cm3": 6.85, "formation_energy_eV_per_atom": -0.204, "band_gap_eV": 0.0, "magnetic_order": "none"}, "measured": ["Measured at an unlisted temperature: a = 6.230 Å and c = 6.431 Å (Journal of Solid State Chemistry 164, 100, 2002; COD 1536084). The relaxed volume is 4.2% larger. In the measured cell, the relaxed fractional coordinates put every atom within 0.02 Å of its measured place."], "notes_on_the_results": {"notes": ["Relaxed CoGa₃: space group P4_2/mnm, 16 atoms in the primitive cell, 16.26 Å³ per atom, 6.85 g/cm³", "Neighbours: Co has 8 Ga (2 at 2.38, 2 at 2.40 and 4 at 2.51 Å) and 1 Co at 2.78 Å. Ga1 has 2 Co at 2.38 Å (180° apart) and 8 Ga (4 at 2.87 and 4 at 2.93 Å). Ga2 has 3 Co (1 at 2.40 and 2 at 2.51 Å) and 5 Ga (1 at 2.71, 2 at 2.87 and 2 at 2.93 Å).", "Formation energy: −0.204 eV per atom, from ferromagnetic hcp Co (space group P6_3/mmc) and α-Ga (space group Cmce).", "Magnetism: no moments. No lower state came from starting with parallel or opposed spins.", "Band gap (BEEF-vdW): none, as the valence and conduction bands overlap, by at least 0.61 eV. The density of states at the Fermi level, averaged over about 0.1 eV, is 0.24 per eV per atom."]}, "run_times": {"this_calculation": ["VASP, BEEF-vdW single point, 11 runs: from 48 s (16 atoms, 3×3×3 k-mesh, spin-polarised, light settings) to 11 min (32 atoms, 4×4×4 k-mesh, spin-polarised, light settings) on 32 vCPUs, summing to 45 min.", "The learned potential PET-OMat, finite-difference Hessian to precondition DFT's relaxation (16 atoms): 8 s on 4 vCPUs (AMD EPYC).", "VASP, BEEF-vdW relaxation (16 atoms, 5×5×5 k-mesh, 5 steps): 5.3 min on 32 vCPUs (Intel Xeon).", "VASP, BEEF-vdW single point with band energies (16 atoms, 192 k-points, bands at 297 k-points): 11 min on 32 vCPUs (Intel Xeon).", "Together these used 33 vCPU-hours."]}}